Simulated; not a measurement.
{"formula": "TiCl2", "space_group": "Pc", "property": "refractive index and optical absorption", "method": {"name": "r²SCAN+U+rVV10 by independent particles, moved to HSE06's gap, without excitons, local fields, phonons or spin–orbit coupling", "program": "dft", "known_error": "We have no test on magnets, and in our tests on 54 other crystals with direct gaps over 1.2 eV, it missed the refractive index measured below the gap by 3% on average."}, "notes": ["In a magnet one shift for all transitions is crude, and those within an ion's own shell, which colour many such crystals, are missing. Local fields would lower the index and the absorption most for light polarised perpendicular to its layers. In our tests on four layered semiconductors, that index less the one within the layers was 0.2 to 0.6 too high, so a large birefringence may be half the real one, and a small one many times too small or of the wrong sign.", "HSE06 can hold up moments and open a false gap in a compound that is really a metal, as many with one d electron or a mixed valence are.", "The onsets share the error of HSE06's gap. In our tests on 44 magnetic insulators of 3d metals, HSE06 missed the measured gap, mostly an edge of absorption, by 0.7 eV on average, and was usually too wide.", "The remaining notes are on the crystal's structure and ground state.", "In our tests on five chlorides and bromides, the gap in r²SCAN with a U was up to 1.5 eV too narrow.", "r²SCAN+U+rVV10 can choose the wrong magnetic order, or give one to a crystal that really has none.", "With a U, an order of the d orbitals can distort a crystal far more than it really does."], "caution": "The crystal's structure or ground state is in some doubt; see the notes after the results.", "structure": {"cell": {"a": 6.56, "b": 3.429, "c": 6.073, "beta": 107.79}, "sites": [["Ti", "2a", 0, 0.2428, 0], ["Cl", "2a", 0.2536, 0.254, 0.4085], ["Cl", "2a", 0.7464, 0.254, 0.2412]], "relaxed_in": "r²SCAN+U+rVV10 (U = 1.4 eV on Ti)", "starting_structure": "a calculated one from the Open Quantum Materials Database"}, "values": {"refractive_index_at_long_wavelengths": 2.16, "electronic_permittivity": 4.65, "refractive_index_at_589_nm": 2.38, "refractive_index_at_589_nm_by_polarisation": {"perpendicular to the bc plane": 1.99, "along c": 2.62, "along b": 2.74}, "birefringence_at_long_wavelengths": 0.372, "birefringence_at_589_nm": 0.752, "abbe_number": null, "onset_of_direct_absorption_at_1_per_μm_eV": 1.91, "onset_above_band_gap_eV": 0.0, "onset_of_direct_absorption_at_10_per_μm_eV": 1.95, "direct_absorption_at_589_nm_per_μm": 13, "efficiency_of_an_ideal_solar_cell_0.5_μm_thick_by_direct_absorption_percent": 24.7}, "ground_state": {"method": "r²SCAN+U+rVV10", "program": "dft", "energy_above_hull_meV_per_atom": 114, "magnetic_order": "antiferromagnetic", "kind_of_order_is_decided_in_this_method": false}, "notes_on_the_results": {"notes": ["Every transition is moved up by 0.36 eV, which makes the least direct gap 1.91 eV, as in HSE06. That is also its band gap.", "The transition across r²SCAN+U+rVV10's least direct gap is weak: its Kane energy 2|p|²/m is 0.35 eV, as a mean over polarisations. No transition at that point up to 3.0 eV higher has a mean Kane energy of 1 eV. But absorption is strong just above that gap, so the transition across the least direct gap doesn't describe the edge.", "Some polarisation reaches 1 per μm at 1.91 eV, and at 3.26 eV all of them do, a spread of 1.35 eV. The first polarisation lies along c and the last perpendicular to the bc plane, 90° apart.", "Up to 9 eV, the mean ε₂, smoothed by 0.1 eV, has 6 peaks, of which the lowest in energy and the most prominent are 2.7 at 2.1 eV, 3.4 at 3.2 eV, 1.7 at 4.8 eV and 5.5 at 7.7 eV.", "Light of 589 nm lies above the direct gap, so the index there is the real part of a complex one, which we haven't tested and which can change fast with the wavelength. The mean index doesn't rise from 656 nm to 486, where it is 2.79 and 2.44, so it has no Abbe number.", "Sunlight (AM1.5G) offers 16.7 mA/cm² above the band gap of 1.91 eV, of which a film 500 nm thick on a mirror, with no reflection at its front, absorbs 16.6. With only the radiative loss of a perfect absorber with that gap, a film's efficiency would be 24.7%.", "The remaining notes are on the crystal's structure and ground state.", "The crystal's structure is within 0.1 Å of space group R3m.", "The crystal's relaxation began in space group R3m with 3 atoms in the primitive cell, and didn't keep that symmetry.", "The crystal lies 114 meV per atom above another structure of this formula, a measured one (COD 9009121) in space group P-3m1.", "The magnetic order is undecided, since the states that were compared may fill their orbitals differently."]}, "run_times": {"this_property": ["HSE06 single point with band energies, 2 runs (12 atoms, 30 k-points, bands at 7 k-points, spin-polarised): 61 to 87 s each on 16 vCPUs (Intel Xeon).", "PBEsol+U single point, 2 runs (12 atoms, 12 k-points, spin-polarised): 10 to 13 s each on 4 vCPUs (Intel Xeon).", "PBEsol+U search for the lowest filling of the orbitals (12 atoms, 12 k-points, spin-polarised, light settings): 72 s on 4 vCPUs (Intel Xeon).", "r²SCAN+U+rVV10 single point with independent-particle optics (12 atoms, 144 k-points, 72-point k-mesh for the optics, 122 bands, k·p interpolation between the k-points, spin-polarised): 69 s on 16 vCPUs (Intel Xeon).", "r²SCAN+U+rVV10 single point with independent-particle optics (12 atoms, 144 k-points, 1 k-point for the optics, 41 empty bands, spin-polarised): 65 s on 16 vCPUs (Intel Xeon).", "Together these used 82 vCPU-minutes."]}}